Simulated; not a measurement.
{"formula": "Li2MnSiO4", "space_group": "Pnma", "property": "electric field gradients and quadrupole couplings", "method": {"name": "r²SCAN+U (U = 1.7 eV on Mn)", "program": "dft", "known_error": "In our tests on 74 crystals, none a known magnet or with a U, 83 quadrupole couplings lay typically 10% from the measured ones, but small ones can be far off, and in four salts with nearly degenerate d orbitals Fe's Mössbauer splittings were mostly 1.6 to 3 times too large."}, "notes": ["The gradients are for atoms at rest. Vzz is the tensor's principal value of largest size. A coupling is the size of eQVzz/h, for the isotope's tabulated quadrupole moment Q (Stone, IAEA, INDC(NDS)-0833, 2021). A site's number counts its element's sites in the structure's order.", "The gradients are those of the magnetic state, whose order, uneven filling of the orbitals or slight distortion can give a site a gradient or an asymmetry that the structure's symmetry forbids. Where it makes a site's atoms differ, the largest is given. An NQR line leaves out the hyperfine field of that order, which would split it.", "The remaining notes are on the crystal's structure and ground state.", "In our tests on oxides of divalent Mn or Ni, the gap in r²SCAN with a U was mostly too narrow, by up to 1.8 eV.", "r²SCAN+U can choose the wrong magnetic order, or give one to a crystal that really has none."], "structure": {"cell": {"a": 10.697, "b": 6.31, "c": 5.009}, "sites": [["Li", "8d", 0.0874, 0.001, 0.1797], ["Mn", "4c", 0.1644, 0.25, 0.6795], ["Si", "4c", 0.3391, 0.25, 0.172], ["O", "4c", 0.1916, 0.25, 0.2674], ["O", "4c", 0.343, 0.25, 0.8453], ["O", "8d", 0.0912, 0.538, 0.7865]], "relaxed_in": "r²SCAN+U (U = 1.7 eV on Mn)", "starting_structure": "a calculated one from the Materials Project"}, "values": {"sites": {"Li": {"Vzz_1e21_V_per_m2": 0.069, "asymmetry": 0.71, "isotope": "7Li", "quadrupole_coupling_size_MHz": 0.066, "highest_NQR_line_MHz": 0.036}, "Mn": {"Vzz_1e21_V_per_m2": -3.75, "asymmetry": 0.57, "Vzz_axis": "along b", "isotope": "55Mn", "quadrupole_coupling_size_MHz": 29.9, "highest_NQR_line_MHz": 8.49}, "Si": {"Vzz_1e21_V_per_m2": 0.46, "asymmetry": 0.36}, "O1": {"Vzz_1e21_V_per_m2": 4.54, "asymmetry": 0.74, "isotope": "17O", "quadrupole_coupling_size_MHz": 2.81, "highest_NQR_line_MHz": 0.776}, "O2": {"Vzz_1e21_V_per_m2": 4.41, "asymmetry": 0.63, "isotope": "17O", "quadrupole_coupling_size_MHz": 2.73, "highest_NQR_line_MHz": 0.768}, "O3": {"Vzz_1e21_V_per_m2": 4.84, "asymmetry": 0.49, "isotope": "17O", "quadrupole_coupling_size_MHz": 3.0, "highest_NQR_line_MHz": 0.862}}}, "ground_state": {"method": "r²SCAN+U", "program": "dft", "energy_above_hull_meV_per_atom": 0, "magnetic_order": "antiferromagnetic"}, "notes_on_the_results": {"notes": ["By Löwdin's projections, Mn's d orbitals hold 5.24 electrons, and dxy + dx²−y² − (dxz + dyz)/2 − dz² is −0.02, with z along the axis of Vzz. These counts move charge from anions to cations, so they compare only between sites with like neighbours, and to about 0.03 electron. A positive imbalance makes Vzz more positive, but uneven p orbitals, which aren't counted, often outweigh it."]}, "run_times": {"this_property": ["r²SCAN+U single point with electric field gradients (64 atoms, 60 k-points, spin-polarised): 44 s on 16 vCPUs (AMD EPYC).", "r²SCAN+U single point (64 atoms, 60 k-points, spin-polarised): 69 s on 16 vCPUs (AMD EPYC).", "Together these used 30 vCPU-minutes."]}}